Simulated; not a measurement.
{"formula": "MgNi2O4", "space_group": "I4_1/a", "property": "infrared spectrum", "method": {"name": "PBEsol+U (U = 6.2 eV on Ni), from the harmonic vibrations at Γ and the Born charges", "program": "dft", "known_error": "In our tests of r²SCAN on 200 measured infrared and Raman lines of 41 crystals, half of the frequencies were within 1.6% and nine in ten within 7%, soft ones worst, but no intensity was compared with a measurement; none of those tests was in PBEsol+U."}, "notes": ["By symmetry, the optical modes are 3Ag + 4Bg + 4Eg, seen in Raman spectra alone; 6Au + 6Eu, seen in infrared spectra alone; and 6Bu, seen in neither.", "The lines are at their harmonic, transverse frequencies. Stability away from Γ wasn't calculated. Only some are described one by one, mostly the strongest. Intensities are areas, averaged over directions and for a mole of the formula as it's written. A relative one has the largest as 100, and is null where symmetry forbids the line. Brackets give the direction of the field that is absorbed. Only the main shares of the kinetic energy are given. A line with no motion named may still stretch bonds.", "The remaining notes are on the crystal's structure and ground state.", "In our tests on oxides, the gap in r²SCAN with a U missed measured ones by 0.5 eV on average, and was about as often too wide as too narrow.", "r²SCAN+U can choose the wrong magnetic order, or give one to a crystal that really has none."], "structure": {"origin_choice": 2, "cell": {"a": 5.872, "c": 8.059}, "sites": [["Mg", "4a", 0, 0.25, 0.125], ["Ni", "8d", 0, 0, 0.5], ["O", "16f", 0.0266, 0.0213, 0.7339]], "relaxed_in": "r²SCAN+U (U = 2.4 eV on Ni)", "starting_structure": "a calculated one from the Materials Project"}, "values": {"infrared_active_lines": 12, "strongest_line_cm-1": 552, "its_intensity_km_per_mol": 792, "total_intensity_km_per_mol": 3125, "highest_polar_longitudinal_frequency_cm-1": 670, "lines": [{"frequency_cm-1": 188, "symmetry": "Bu", "relative_intensity": null, "raman_active": false, "kinetic_energy": "Ni 80%, O 20%"}, {"frequency_cm-1": 239, "symmetry": "Eu (⊥ c)", "relative_intensity": 9, "raman_active": false, "kinetic_energy": "Ni 50%, Mg 32%, O 18%"}, {"frequency_cm-1": 268, "symmetry": "Au (∥ c)", "relative_intensity": 6, "raman_active": false, "kinetic_energy": "Ni 94%"}, {"frequency_cm-1": 349, "symmetry": "Eu (⊥ c)", "relative_intensity": 58, "raman_active": false, "kinetic_energy": "Ni 42%, O 35%, Mg 23%", "motion": "stretches Ni–O"}, {"frequency_cm-1": 369, "symmetry": "Au (∥ c)", "relative_intensity": 14, "raman_active": false, "kinetic_energy": "Ni 46%, Mg 36%, O 18%"}, {"frequency_cm-1": 419, "symmetry": "Eu (⊥ c)", "relative_intensity": 24, "raman_active": false, "kinetic_energy": "O 45%, Ni 33%, Mg 22%"}, {"frequency_cm-1": 552, "symmetry": "Eu (⊥ c)", "relative_intensity": 100, "raman_active": false, "kinetic_energy": "O 71%, Ni 29%", "motion": "stretches Ni–O"}, {"frequency_cm-1": 570, "symmetry": "Au (∥ c)", "relative_intensity": 74, "raman_active": false, "kinetic_energy": "O 71%, Ni 29%", "motion": "stretches Ni–O"}, {"frequency_cm-1": 640, "symmetry": "Eu (⊥ c)", "relative_intensity": 78, "raman_active": false, "kinetic_energy": "O 78%, Ni 16%", "motion": "stretches Ni–O and Mg–O"}, {"frequency_cm-1": 651, "symmetry": "Au (∥ c)", "relative_intensity": 25, "raman_active": false, "kinetic_energy": "O 78%, Ni 16%", "motion": "stretches Ni–O and Mg–O"}], "all_absorbing_lines_cm-1": [198, 218, 239, 268, 349, 369, 419, 445, 552, 570, 640, 651], "their_relative_intensities": [2, 4, 9, 6, 58, 14, 24, 0, 100, 74, 78, 25]}, "ground_state": {"method": "r²SCAN+U", "program": "dft", "energy_above_hull_meV_per_atom": 33, "magnetic_order": "ferromagnetic"}, "notes_on_the_results": {"notes": ["Perturbation theory here doesn't take r²SCAN+U with spin, so the crystal was relaxed again in PBEsol+U, with a U of 6.2 eV on Ni. These results are for that crystal, and the structure that is given is the one from which it began. The new cell is 0.7% larger, and its gap on the k-mesh is 0.15 eV.", "The Born charges, as means over directions and each element's atoms, are 2.29 for Mg, 2.04 for Ni and −1.59 for O.", "The remaining notes are on the crystal's structure and ground state.", "Another structure of this formula, one from our own calculations in space group Imma, lies 30 meV per atom below the crystal."]}, "run_times": {"this_property": ["PBEsol+U single point, 5 runs (14 atoms, spin-polarised): from 5 s (4×4×4 k-mesh) to 39 s (7×7×7 k-mesh) on 4 vCPUs, summing to 78 s.", "PBEsol+U single point (14 atoms, 8×8×8 k-mesh, spin-polarised): 9 s on 16 vCPUs (AMD EPYC).", "PBEsol+U search for the lowest filling of the orbitals, 2 runs (14 atoms, 16 k-points, spin-polarised, light settings): 2 to 5 s each on 4 vCPUs.", "PBEsol+U relaxation (14 atoms, 5×5×5 k-mesh, spin-polarised, 6 steps): 15 s on 16 vCPUs (AMD EPYC).", "PBEsol+U single point with band energies, 2 runs (14 atoms, 7×7×7 k-mesh, spin-polarised): 13 s (bands at 28 k-points) and 23 s (bands at 131 k-points) on 16 vCPUs.", "PBEsol+U single point with band energies (14 atoms, 7×7×7 k-mesh, bands at 15 k-points, spin-polarised): 49 s on 4 vCPUs (Intel Xeon).", "PBEsol+U DFPT Γ-point phonons, permittivity and Born charges with their ground state (14 atoms, 7×7×7 k-mesh, 10×10×10 k-mesh for the field's response in a reduced basis, spin-polarised): 12 min on 16 vCPUs (AMD EPYC).", "Together these used 3.7 vCPU-hours."]}}